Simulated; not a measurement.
{"formula": "MgNiCoO4", "space_group": "Imma", "property": "band gap", "method": {"name": "HSE06, without phonons or spin–orbit coupling", "program": "dft", "known_error": "In our tests on 44 magnetic insulators of 3d metals, HSE06 missed the measured gap, mostly an edge of absorption, by 0.7 eV on average, and was usually too wide."}, "notes": ["The least direct gap is taken within one spin.", "If this gap lies between the filled and the empty d levels of Co, HSE06 may overstate it, since in pyrite it sets such levels over 1 eV farther apart than GW does (Zhang and Jiang, 2021, Front. Chem. 9, 747972).", "HSE06's band edges were sought on its k-mesh, at points where the ground state's bands lie at or near their edges, and where its own levels pointed to a narrower gap. So a place that symmetry doesn't fix is usually taken from those bands, and is only rough.", "HSE06 can hold up moments and open a false gap in a compound that is really a metal, as many with one d electron or a mixed valence are.", "Coordinates of k are in the reciprocal axes of the conventional cell.", "The remaining notes are on the crystal's structure and ground state.", "r²SCAN+U can choose the wrong magnetic order, or give one to a crystal that really has none."], "caution": "The crystal's structure or ground state is in some doubt; see the notes after the results.", "structure": {"cell": {"a": 5.706, "b": 5.692, "c": 8.359}, "sites": [["Mg", "4e", 0, 0.25, 0.6187], ["Ni", "4a", 0, 0, 0], ["Co", "4c", 0.25, 0.25, 0.25], ["O", "8h", 0, 0.0264, 0.2476], ["O", "8i", 0.2221, 0.25, 0.022]], "relaxed_in": "r²SCAN+U (U = 2.4 eV on Ni and 2.3 eV on Co)", "starting_structure": "a calculated one from the Alexandria database"}, "values": {"band_gap_eV": 1.43, "gap_type": "indirect", "valence_top_at": "Γ", "conduction_bottom_at": "near k = (0.5, 0.44, 0.5)", "least_direct_gap_eV": 1.82, "least_direct_gap_at": "near k = (0.33, 0.5, 0.5)", "sizes_of_the_largest_moments_within_atomic_spheres_μB": {"Ni": 0.89}}, "ground_state": {"method": "r²SCAN+U", "program": "dft", "energy_above_hull_meV_per_atom": 28, "band_gap_eV": 0.0, "magnetic_order": "ferromagnetic"}, "notes_on_the_results": {"notes": ["Both edges belong to the majority spin.", "The structure was relaxed as a metal's, since r²SCAN+U leaves it no gap.", "The remaining notes are on the crystal's structure and ground state.", "The crystal comes out as a metal with its U, which suits insulators: a U favours moments, and an order of charges or orbitals that would open a gap can be missed."]}, "run_times": {"this_property": ["HSE06 single point with band energies, 2 runs (14 atoms, 5×5×5 k-mesh, spin-polarised): 68 s (bands at 7 k-points) and 79 s (bands at 9 k-points) on 16 vCPUs (AMD EPYC)."]}}